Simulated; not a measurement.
{"material": "amorphous P₂Zr₂O₉ on GaN", "family": "amorphous insulators on GaN and silicon carbide", "design": {"channel": "GaN", "host": "Zr", "guest": "P", "share": 0.5, "nitrogen": 0}, "what": "one cell of amorphous P₂Zr₂O₉", "formula": "Zr16O72P16", "method": "Quenched from the melt with the learned potential PET-MAD, which also gave the vibrations, and relaxed with its cell in r²SCAN (our DFT code). The gap with vibrations is from one snapshot, so its difference from the gap at rest is noisy. A gap is at Γ. It passes over one filled level for every 20 anions, and up to as many empty ones that are spread over fewer than ten atoms. The optical permittivity is from r²SCAN in VASP.", "check_against_measurements": {"summary": "Barriers for holes were compared with 18 photoemission values from three groups, mostly of simple oxides on GaN. A change of insulator within one group's values was 0.63 eV off, against 1.03 eV for predicting no change, but among the metal oxides alone it was hardly better than predicting no change. Barriers for electrons failed the same check (1.6 eV off, no better than no change), and oxynitrides, the interface's own dipole and the other properties are unchecked.", "properties": {"barrier for holes": {"bar": "missed, with an error in a change of 0.63 eV, where 0.5 was allowed and predicting no change gives 1.03", "least_change_taken_as_resolved": "0.65 eV"}}, "failed": {"barrier for electrons": "an error in a change of 1.63 eV, against a bar of 0.50 and 1.60 for predicting no change"}}, "known_limit": "Against 12 measured cases on GaN and SiC, ten of this method's conduction edges were within about 0.8 eV, as often high as low. MgO's was about 3 eV too low, and that of an oxide of Al and Ti 1.5 eV too high. So a change in the barrier for electrons between insulators was no better than predicting none.", "caveats": ["By our own rule, a cell is partly crystallised if its cations' strongest Bragg peak is over half a perfect crystal's. Glassy ones have 0.15 to 0.4 of it, and some lie between.", "The hybrid's gaps of these glasses can miss those of real films by about 2 eV either way. Silica's is 9.9 eV against a measured 8.9 (Afanas'ev and Stesmans, 2000), and MgO's barriers on GaN are 2.3 eV for holes and 0.1 for electrons, against a measured 1.2 and 2.8 (Supardan and colleagues, 2019)."], "quench_ps": 13.8, "partly_crystallised": false, "density_g_cm3": 3.435, "optical_permittivity_zz": 3.024, "gap_ev": {"r2scan": 4.806, "hse06": 5.918, "dielectric_dependent_pbe0": 7.514, "dielectric_dependent_pbe0_with_vibrations": 7.051}, "cations": {"P": {"anions_around": 4.0, "median_bond_angstrom": 1.53}, "Zr": {"anions_around": 6.062, "median_bond_angstrom": 2.1}}, "largest_force_left_ev_angstrom": 0.043, "structure_from_learned_potential": {"lattice_angstrom": [[11.479, 0.0, 0.0], [0.0, 11.479, 0.0], [0.0, 0.0, 11.479]], "sites_fractional": [["P", 0.2771, 0.8258, 0.4456], ["P", 0.1826, 0.9802, 0.6299], ["O", 0.797, 0.3325, 0.7626], ["O", 0.8483, 0.94, 0.629], ["O", 0.7937, 0.4797, 0.9696], ["O", 0.4862, 0.9591, 0.634], ["O", 0.9206, 0.2905, 0.366], ["Zr", 0.643, 0.5106, 0.3247], ["O", 0.3906, 0.5111, 0.529], ["O", 0.7967, 0.4462, 0.2708], ["P", 0.2257, 0.3202, 0.3496], ["O", 0.0939, 0.3198, 0.6766], ["O", 0.0496, 0.5957, 0.1687], ["Zr", 0.3592, 0.1286, 0.6837], ["P", 0.4806, 0.2439, 0.0705], ["P", 0.8327, 0.0334, 0.5354], ["O", 0.8445, 0.7533, 0.821], ["O", 0.0081, 0.9745, 0.9466], ["O", 0.6718, 0.6815, 0.2889], ["O", 0.484, 0.5238, 0.2602], ["O", 0.4644, 0.1633, 0.536], ["P", 0.6683, 0.5156, 0.9412], ["Zr", 0.528, 0.0038, 0.4742], ["O", 0.183, 0.5848, 0.5034], ["Zr", 0.7191, 0.4462, 0.641], ["O", 0.7021, 0.042, 0.5018], ["O", 0.0593, 0.9899, 0.6727], ["Zr", 0.637, 0.2405, 0.8094], ["O", 0.9008, 0.0097, 0.4201], ["O", 0.5899, 0.2459, 0.1564], ["O", 0.1897, 0.2486, 0.2443], ["O", 0.245, 0.2198, 0.8013], ["O", 0.275, 0.7636, 0.87], ["O", 0.7869, 0.9649, 0.8737], ["Zr", 0.0964, 0.2672, 0.0878], ["O", 0.5761, 0.8507, 0.1813], ["Zr", 0.8682, 0.0205, 0.2449], ["Zr", 0.1377, 0.595, 0.3274], ["O", 0.1399, 0.3055, 0.4491], ["O", 0.4244, 0.1239, 0.0835], ["O", 0.4197, 0.6584, 0.9959], ["O", 0.7557, 0.1736, 0.9463], ["Zr", 0.9482, 0.9, 0.7848], ["Zr", 0.9814, 0.2932, 0.537], ["O", 0.8678, 0.4177, 0.5614], ["O", 0.0258, 0.2985, 0.9356], ["O", 0.2271, 0.4509, 0.3104], ["Zr", 0.1483, 0.6336, 0.7979], ["O", 0.7724, 0.8728, 0.2756], ["O", 0.7791, 0.0029, 0.0909], ["O", 0.1573, 0.0924, 0.0564], ["O", 0.6199, 0.4825, 0.4898], ["O", 0.6853, 0.0988, 0.7296], ["P", 0.2182, 0.3309, 0.7315], ["O", 0.7458, 0.1571, 0.2749], ["P", 0.7438, 0.0444, 0.9714], ["Zr", 0.4686, 0.342, 0.5143], ["O", 0.5979, 0.301, 0.3633], ["O", 0.2198, 0.0839, 0.5569], ["O", 0.3382, 0.8489, 0.071], ["Zr", 0.4795, 0.9535, 0.0784], ["O", 0.6076, 0.0171, 0.9678], ["O", 0.5395, 0.0928, 0.3057], ["P", 0.7267, 0.7074, 0.7895], ["O", 0.6218, 0.4507, 0.8356], ["O", 0.3545, 0.7221, 0.4963], ["O", 0.0024, 0.5333, 0.7911], ["O", 0.271, 0.973, 0.7288], ["O", 0.9749, 0.3688, 0.1737], ["P", 0.3035, 0.6051, 0.5573], ["Zr", 0.4141, 0.5197, 0.1101], ["Zr", 0.5869, 0.9696, 0.7764], ["O", 0.2578, 0.6113, 0.1584], ["O", 0.0167, 0.9431, 0.1666], ["O", 0.483, 0.1218, 0.8013], ["O", 0.351, 0.297, 0.3854], ["O", 0.5914, 0.851, 0.3976], ["O", 0.1994, 0.7695, 0.3543], ["O", 0.3597, 0.9206, 0.4112], ["O", 0.1924, 0.8647, 0.5481], ["O", 0.5848, 0.3258, 0.6525], ["O", 0.1779, 0.4374, 0.0644], ["P", 0.6201, 0.1958, 0.2827], ["P", 0.9215, 0.4003, 0.2909], ["P", 0.1494, 0.5661, 0.0858], ["O", 0.3969, 0.341, 0.1052], ["O", 0.7381, 0.6111, 0.6982], ["O", 0.4706, 0.861, 0.9172], ["O", 0.0597, 0.774, 0.7611], ["O", 0.2273, 0.4457, 0.7939], ["O", 0.1309, 0.6296, 0.9737], ["O", 0.6409, 0.7977, 0.7491], ["P", 0.3683, 0.7769, 0.9579], ["P", 0.6539, 0.8144, 0.2874], ["O", 0.5322, 0.2729, 0.9551], ["O", 0.9904, 0.4965, 0.3579], ["P", 0.0408, 0.0279, 0.0639], ["O", 0.9616, 0.1337, 0.1118], ["Zr", 0.9217, 0.4066, 0.8621], ["O", 0.6717, 0.6505, 0.9052], ["O", 0.2906, 0.6361, 0.683], ["O", 0.3195, 0.3135, 0.6355], ["O", 0.5909, 0.5077, 0.0488], ["O", 0.8825, 0.1525, 0.5765]]}, "structure_after_r2scan": {"lattice_angstrom": [[11.224, 0.129, 0.214], [0.129, 11.249, 0.015], [0.214, 0.015, 11.901]], "sites_fractional": [["P", 0.2563, 0.8462, 0.4476], ["P", 0.1457, 0.0155, 0.6035], ["O", 0.8019, 0.317, 0.7596], ["O", 0.8605, 0.927, 0.6195], ["O", 0.7951, 0.4613, 0.9487], ["O", 0.4927, 0.9678, 0.6465], ["O", 0.9391, 0.2895, 0.3685], ["Zr", 0.6392, 0.5023, 0.3345], ["O", 0.3816, 0.5236, 0.5122], ["O", 0.7972, 0.4381, 0.2812], ["P", 0.2362, 0.3375, 0.3493], ["O", 0.0857, 0.3244, 0.6927], ["O", 0.047, 0.6056, 0.1669], ["Zr", 0.3793, 0.1367, 0.6921], ["P", 0.4898, 0.2341, 0.0837], ["P", 0.8354, 0.0206, 0.5294], ["O", 0.8468, 0.7444, 0.7969], ["O", 0.0079, 0.9862, 0.9481], ["O", 0.6747, 0.6742, 0.2975], ["O", 0.4914, 0.5186, 0.2515], ["O", 0.4567, 0.1638, 0.5343], ["P", 0.667, 0.5034, 0.9296], ["Zr", 0.5237, 0.9987, 0.4821], ["O", 0.1678, 0.5984, 0.49], ["Zr", 0.7213, 0.4267, 0.638], ["O", 0.7005, 0.0251, 0.5057], ["O", 0.0515, 0.0149, 0.6967], ["Zr", 0.6456, 0.2321, 0.8184], ["O", 0.9031, 0.995, 0.414], ["O", 0.5944, 0.2406, 0.1699], ["O", 0.1957, 0.2601, 0.2538], ["O", 0.246, 0.2157, 0.8], ["O", 0.2934, 0.7656, 0.8526], ["O", 0.7855, 0.9384, 0.8897], ["Zr", 0.108, 0.2736, 0.0959], ["O", 0.5696, 0.8383, 0.1874], ["Zr", 0.8732, 0.013, 0.2449], ["Zr", 0.135, 0.6109, 0.3199], ["O", 0.1507, 0.3399, 0.4517], ["O", 0.4308, 0.1137, 0.1025], ["O", 0.4118, 0.6468, 0.9895], ["O", 0.7698, 0.1588, 0.9428], ["Zr", 0.9443, 0.9023, 0.7865], ["Zr", 0.9991, 0.2747, 0.5314], ["O", 0.8759, 0.4015, 0.5632], ["O", 0.0396, 0.3123, 0.9512], ["O", 0.2415, 0.4678, 0.3017], ["Zr", 0.15, 0.6352, 0.8076], ["O", 0.765, 0.8719, 0.2781], ["O", 0.7813, 0.9981, 0.096], ["O", 0.1651, 0.0954, 0.0548], ["O", 0.6132, 0.4742, 0.4984], ["O", 0.697, 0.0832, 0.7422], ["P", 0.215, 0.3322, 0.7388], ["O", 0.7549, 0.1554, 0.2821], ["P", 0.7473, 0.0319, 0.979], ["Zr", 0.4666, 0.3477, 0.5198], ["O", 0.6019, 0.301, 0.3692], ["O", 0.1264, 0.1194, 0.5263], ["O", 0.3309, 0.8472, 0.0548], ["Zr", 0.4792, 0.9403, 0.0801], ["O", 0.6082, 0.0135, 0.9764], ["O", 0.5455, 0.0893, 0.3215], ["P", 0.728, 0.6943, 0.7751], ["O", 0.6159, 0.4368, 0.8311], ["O", 0.3294, 0.7441, 0.5095], ["O", 0.0014, 0.5417, 0.8014], ["O", 0.2667, 0.0085, 0.6562], ["O", 0.9837, 0.375, 0.1804], ["P", 0.2854, 0.6132, 0.5476], ["Zr", 0.4093, 0.5147, 0.1131], ["Zr", 0.5904, 0.9577, 0.7851], ["O", 0.2575, 0.635, 0.1625], ["O", 0.0237, 0.9397, 0.1572], ["O", 0.4854, 0.1171, 0.8155], ["O", 0.3622, 0.3077, 0.3847], ["O", 0.576, 0.844, 0.3966], ["O", 0.1957, 0.788, 0.3509], ["O", 0.3448, 0.9416, 0.4244], ["O", 0.1495, 0.8938, 0.5294], ["O", 0.58, 0.3083, 0.6566], ["O", 0.2018, 0.4543, 0.0709], ["P", 0.6247, 0.1927, 0.2921], ["P", 0.9289, 0.4018, 0.2968], ["P", 0.1555, 0.584, 0.0889], ["O", 0.3983, 0.3324, 0.1108], ["O", 0.7404, 0.5937, 0.69], ["O", 0.4868, 0.8483, 0.9207], ["O", 0.0691, 0.7848, 0.7703], ["O", 0.2257, 0.443, 0.807], ["O", 0.1397, 0.6466, 0.9793], ["O", 0.6379, 0.7859, 0.7363], ["P", 0.373, 0.7706, 0.949], ["P", 0.6475, 0.808, 0.2911], ["O", 0.5481, 0.2565, 0.9716], ["O", 0.9892, 0.507, 0.3539], ["P", 0.0445, 0.0326, 0.0611], ["O", 0.9661, 0.1391, 0.1181], ["Zr", 0.9384, 0.3915, 0.8449], ["O", 0.6734, 0.6401, 0.8905], ["O", 0.2677, 0.6228, 0.672], ["O", 0.3158, 0.3216, 0.6399], ["O", 0.5876, 0.5001, 0.0356], ["O", 0.8757, 0.145, 0.5635]]}, "run_times": ["r²SCAN and HSE06 on the channel's crystal in our DFT code (4 atoms): 11 s on 16 vCPUs (Intel Xeon).", "melt, quench and vibrations of the glass with PET-MAD, 6 runs (104 atoms): 822 to 900 s each on 4 vCPUs (Intel Xeon).", "r²SCAN relaxation of the glass in our DFT code, 6 runs (104 atoms): 122 to 902 s each on 16 vCPUs (AMD EPYC, Intel Xeon).", "levels of the glass in our DFT code, once with HSE06 and twice with dielectric-dependent PBE0, 6 runs (104 atoms): 188 to 591 s each on 16 vCPUs (AMD EPYC, Intel Xeon).", "melt and quench of the insulator on the channel with PET-MAD, 10 runs (281 atoms): 663 to 1,721 s each on 16 vCPUs (AMD EPYC, Intel Xeon).", "r²SCAN relaxation of the stack in our DFT code, 10 runs (371 atoms): 342 to 824 s each on 16 vCPUs (AMD EPYC, Intel Xeon)."]}